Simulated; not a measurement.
{"formula": "Sc2GeTe", "space_group": "P6_3/mmc", "property": "vacancy", "of": {"defect": "Te vacancy", "charge": 0}, "method": {"name": "r²SCAN supercell, relaxed in a fixed cell", "program": "dft", "known_error": "In 25 pure metals the vacancy's energy was 0.3 eV from the measured one on average and up to 1.1 eV off; no alloy or metallic compound was checked, and of magnetic compounds only two oxides, whose O vacancies were 0.3 and 0.9 eV too high."}, "notes": ["It is in a supercell of 56 atoms that repeats every 10.6 Å.", "In the compound the chemical potential of Te is at most its element's, and wherever it is lower, the vacancy costs less by as much.", "The values leave out spin–orbit coupling."], "caution": "The crystal's structure or ground state is in some doubt; see the notes after the results.", "values": {"formation_energy_with_its_atom_put_in_its_element_eV": 3.8, "the_same_with_no_atom_moved_eV": 4.07, "element_as": "trigonal Te (space group P3_121)", "change_of_net_moment_muB": 0.0}, "structure": {"cell": {"a": 4.018, "c": 13.396}, "sites": [["Sc", "4f", "1/3", "2/3", 0.6078], ["Ge", "2a", 0, 0, 0], ["Te", "2c", "1/3", "2/3", 0.25]], "relaxed_in": "r²SCAN", "starting_structure": "a guess, made by putting other elements into another crystal's structure, and relaxing or resizing it with learned potentials"}, "ground_state": {"method": "r²SCAN", "program": "dft", "energy_above_hull_meV_per_atom": 0, "magnetic_order": "none"}, "notes_on_the_results": {"notes": ["Relaxing moves the nearest atoms: 6 Sc by 0.17 Å outwards.", "A learned potential (PET-OMat) gave DFT its first guess, and found no other low minimum by pushing the atoms around this vacancy.", "The remaining notes are on the crystal's structure and ground state.", "Learned potentials relaxed some other structures of this formula and put them higher, and DFT didn't calculate them, so one may still be lower."]}, "run_times": {"this_property": ["The learned potential PET-OMat, relaxations of a supercell with a vacancy (55 atoms, 1 defect position): 38 s on 16 vCPUs (AMD EPYC).", "r²SCAN relaxation in a fixed cell, 2 runs (18 k-points): 62 s (55 atoms, 5 steps) and 71 s (56 atoms, 4 steps) on 16 vCPUs (Intel Xeon).", "r²SCAN single point, 4 runs (55 atoms): from 38 s (18 k-points, spin-polarised) to 2.3 min (180 k-points) on 16 vCPUs, summing to 4.8 min.", "r²SCAN single point, 2 runs (8 atoms): 12 s (126 k-points) and 39 s (1,260 k-points) on 4 vCPUs (Intel Xeon).", "Together these used 2.1 vCPU-hours.", "Its runs, timed or not, include those on the perfect crystal, but not any shared ones behind its element's energy."]}}